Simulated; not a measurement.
{"formula": "Rh2Ge3Se3", "space_group": "R-3", "property": "surface energy and band edges", "of": {"face": "(1 0 -1 1)", "termination": "half a plane of Ge2Se2, with GeSe2 at 1.23 Å, Ge at 1.39 Å, 4 Rh at 2.12 Å, Ge at 2.85 Å, GeSe2 at 3.01 Å, Ge2Se2 at 4.27 Å and GeSe2 at 5.53 Å beneath it as cut"}, "method": {"name": "r²SCAN on a slab, with HSE06 for the band edges that are marked so", "program": "dft", "known_error": "In our tests on ten faces, ionisation energies were on average 0.4 eV off in HSE06 and 0.8 in r²SCAN, and up to 1.1 and 1.7 too low (MgO), and seven faces' affinities 0.3 and 0.4 eV off on average, and up to 0.9 and 1.2; the surface energy is untested."}, "notes": ["The band edges given are the crystal's own.", "Broken Ge–Se bonds may be left dangling, and a face that rebonds can have a far lower energy and other band edges.", "The surface stress is rough: in our test on one face of a metal, it went from 0.8 to 1.9 N/m with the mesh and the thickness.", "The cut leaves half of one plane on each side, and a face that ends in a whole plane can have very different values.", "The cut breaks 8.1 Ge–Se (2.52 to 2.69 Å), 2.7 Rh–Ge (2.40 Å) and 2.7 Rh–Se (2.55 Å) bonds per nm², for the two new faces together.", "The slab is bare and stoichiometric. A learned potential (PET-OMat) chose its cut and starting positions, from which r²SCAN relaxed it, with its middle held. A reconstruction may have been missed."], "caution": "Some of these results are doubtful; see the notes after them.", "structure": {"cell": {"a": 12.125, "c": 14.93}, "sites": [["Rh", "6c", 0, 0, 0.2469], ["Rh", "18f", 0.0011, 0.4973, 0.2491], ["Ge", "18f", 0.0106, 0.174, 0.8391], ["Ge", "18f", 0.0587, 0.6036, 0.106], ["Se", "18f", 0.0242, 0.1866, 0.3338], ["Se", "18f", 0.0509, 0.597, 0.5966]], "relaxed_in": "r²SCAN", "starting_structure": "a calculated one from the Materials Project", "slab": {"atoms": 96, "thickness_A": 25.8, "surface_cell": {"a": 8.59, "b": 8.59, "gamma": 90.2}}}, "values": {"surface_energy_J_per_m2": 1.06, "ionisation_energy_eV": 4.94, "electron_affinity_eV": 4.3, "ionisation_energy_hse06_eV": 5.07, "electron_affinity_hse06_eV": 4.1, "work_function_eV": 5.06, "gap_at_face_eV": 0.0, "tensile_surface_stress_averaged_over_directions_N_per_m": 0.3, "outer_atoms_move_out_from_slab_middle_A": {"Se": -0.03, "Ge": -0.06}}, "ground_state": {"method": "r²SCAN", "program": "dft", "energy_above_hull_meV_per_atom": 0, "magnetic_order": "none"}, "notes_on_the_results": {"notes": ["The face has states of its own at the Fermi level. Moments or a larger reconstruction could open a gap and lower the energy.", "In the slab's middle the Fermi level lies 0.1 eV under the crystal's gap. In a thick crystal, charge would pass between the face and the inside and bend the bands, so the ionisation energy and the affinity may be too low by about as much.", "The band edges in HSE06 rest on its gap for the crystal, of 0.97 eV. In our tests on eight semiconductors of Ru or Ir, HSE06's gaps were 0.3 eV wider than measured on average, and r²SCAN's were the nearer in six.", "HSE06 was run on a mesh that is coarse for a slab with no gap, so its band edges are less sure.", "Another cut of this face, which the learned potential puts about as low or lower, wasn't calculated to the end or failed a check.", "The remaining notes are on the crystal's structure and ground state.", "At its size, the gap in r²SCAN is typically 20 to 40% too narrow, by our tests, and can be under half the real one."]}, "run_times": {"this_property": ["The learned potential PET-OMat, first guess at the structure, which DFT may not use (32 atoms): 7 s on 4 vCPUs (AMD EPYC).", "The learned potential PET-OMat, screening and relaxations of candidate slabs, 3 runs (at most 128 atoms): from 2.3 min (1 face) to 10 min (14 faces) on 16 vCPUs, summing to 16 min.", "r²SCAN single point, 37 runs: from 35 s (64 atoms, 4 k-points, cell with vacuum) to 17 min (96 atoms, 35 k-points, cell with vacuum) on 16 vCPUs (Intel Xeon), summing to 3.4 h.", "r²SCAN single point, 2 runs (32 atoms): 42 s (4×4×4 k-mesh) and 7.7 min (392 k-points) on 4 vCPUs (Intel Xeon).", "r²SCAN relaxation in a fixed cell, 18 runs (cell with vacuum): from 1.8 min (64 atoms, 6 k-points, 9 steps) to 14 min (96 atoms, 15 k-points, 6 steps) on 16 vCPUs, summing to 97 min.", "HSE06 single point with band energies (32 atoms, 32 k-points, bands at 1 k-point): 96 s on 32 vCPUs (Intel Xeon).", "HSE06 single point (32 atoms, 32 k-points): 3.3 min on 32 vCPUs (AMD EPYC).", "r²SCAN single point with band energies, 5 runs: from 14 s (32 atoms, 32 k-points, bands at 1 k-point) to 12 min (96 atoms, 12 k-points, bands at 17 k-points, cell with vacuum) on 16 vCPUs (Intel Xeon), summing to 35 min.", "HSE06 single point, 7 runs (64 atoms, cell with vacuum): from 6.0 min (4 k-points) to 24 min (9 k-points) on 16 vCPUs (Intel Xeon), summing to 98 min.", "Together these used 124 vCPU-hours.", "These runs were for 9 cuts of its faces together."]}}